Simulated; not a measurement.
{"formula": "Y2Co3Al", "space_group": "R-3m", "property": "magnetocrystalline anisotropy and orbital moments", "method": {"name": "r²SCAN with spin–orbit coupling, in the projected form, by second variation, summed by tetrahedra, without the spins' canting", "program": "dft", "known_error": "On 20 ferromagnetic metals in our tests, given their measured structures and orders, it had the measured easy direction for 16 and the anisotropy constant within a factor of two for 10, but another order can reverse its sign. r²SCAN has no unique form for spins that can tilt. On 60 random magnets with small cells, in the DFT code but with smearing, older PAW data and coarser k-meshes, the spin–orbit part in its multicollinear form, which we trust less, differed from the projected form's by a median of 21%, and had the other sign for 6."}, "notes": ["The anisotropy is for 0 K, and includes the dipolar energy. We haven't tested the orbital moments against measurements.", "The remaining notes are on the crystal's structure and ground state.", "r²SCAN puts the magnetic metals Cr, Fe and Co too low in energy beside many of their compounds, so one that has been made can seem unstable, most of all where that element is among its competing phases.", "r²SCAN can give a metal moments that are too large, or that the real one lacks, and can choose the wrong order."], "values": {"anisotropy_constant_MJ_per_m3": -0.45, "anisotropy_energy_meV_per_magnetic_atom": -0.094, "easy_plane_at_right_angles_to": "c", "direction_is_clear_of_the_k_point_error": true, "field_that_turns_it_out_of_the_plane_T": 2.4, "spin_magnetisation_T": 0.46, "orbital_moments_μB": {"spins along c": {"Y": -0.005, "Co": 0.084}, "spins along a": {"Y": -0.015, "Co": 0.083}}}, "structure": {"cell": {"a": 5.162, "c": 13.11}, "sites": [["Y", "6c", 0, 0, 0.3823], ["Co", "9d", 0.5, 0, 0.5], ["Al", "3a", 0, 0, 0]], "relaxed_in": "r²SCAN", "starting_structure": "a calculated one from the Materials Project"}, "ground_state": {"method": "r²SCAN", "program": "dft", "energy_above_hull_meV_per_atom": 48, "magnetic_order": "ferromagnetic"}, "notes_on_the_results": {"notes": ["Spin–orbit coupling is added to the collinear state by second variation. In r²SCAN the spin moments within atomic spheres are Y −0.20, Co 1.73 μB.", "The spins lie in the plane at right angles to c. Along c they cost 0.094 meV per magnetic atom more, so K = −0.45 MJ/m³, to within about 0.02 from the k-points and how they are summed.", "In meV per magnetic atom, the energy along a less that along c is made of −0.078 from spin–orbit coupling in second variation with smearing, +0.002 from removing the smearing and −0.017 from the dipolar fields between the atoms (without a sample's shape). Half the change in each element's spin–orbit energy is Y −0.062, Co −0.015, Al −0.001. That splits what two elements cause together equally between them, and would add up to the first part if second order were exact.", "Orbital moments are means over a site's atoms, projected on orthogonalised (Löwdin) atomic orbitals, in second variation, and positive where parallel to the atom's spin.", "As a magnet it has no easy axis, and so no magnetic hardness.", "The dipolar part is summed over the spin density of the run without spin–orbit coupling. It leaves out each atom's field on itself, taking an atom to be all the points that lie nearest to it. With touching spheres as the atoms, it would be −0.016 meV per magnetic atom, in place of −0.017.", "In its projected form, r²SCAN sees the spin density only along the direction that is being tested, so a tilt of the spins away from that direction has no exchange field. Symmetry lets the spins cant when they lie along some of these directions. The projected form leaves out the energy of that canting, which can exceed the whole anisotropy, and reverse its sign.", "The finest k-mesh has 2,744 points. The directions' energies are summed on it by tetrahedra, which have no smearing but converge more slowly with the k-mesh. The density, the spin and orbital moments and the elements' shares have a Gaussian smearing of 0.1 eV. The PAW data and the cutoff, of 561 eV, are the defaults of the DFT code."]}, "run_times": {"this_property": ["r²SCAN single point (6 atoms, 7×7×7 k-mesh, spin-polarised): 19 s on 4 vCPUs (Intel Xeon).", "NumPy and SciPy, dipolar sum over the spin density: 4 s on 4 vCPUs (Intel Xeon).", "r²SCAN single point with force-theorem magnetic anisotropy, continued from the converged state (6 atoms, 7×7×7 k-mesh, 14×14×14 k-mesh for the non-self-consistent bands, spin-polarised): 2.3 min on 4 vCPUs (Intel Xeon).", "Together these used 11 vCPU-minutes."]}}